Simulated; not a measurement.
{"formula": "Ga", "space_group": "Cmce", "property": "phonon spectrum", "method": {"name": "harmonic phonons by finite displacements in r²SCAN", "program": "The DFT code for the forces and phonopy 4.13 for the interpolation, with our own scripts for the force constants and sums", "known_error": "In our tests on crystals that r²SCAN makes metals without moments, the entropy at 298 K was typically 2% from the measured one and at worst 13% too low (13 crystals), the highest optical frequency at Γ, without any longitudinal shift, typically 4% and at worst 14% (14), and the zone's boundary wasn't tested."}, "notes": ["The force constants are from frozen waves at 6 distinct wavevectors, on a superlattice that is at least 8 Å across.", "The electrons are smeared by 0.15 eV, which weakens any anomaly that comes from the Fermi surface.", "The sums over the modes are given whether or not the crystal survives to each temperature, and leave out anharmonicity, thermal expansion and the electrons' part.", "On a superlattice under 10 Å across the displacements at 0 K may be off by 5% or more.", "The k-points can move a metal's low modes far: in our tests a denser mesh raised one by half in one metal, and made a large imaginary one real in another.", "An instability that the Fermi surface causes between the calculated wavevectors could be missed, as could a weak one to a uniform strain.", "The Debye temperature is that of a Debye spectrum with the same mean frequency, and can lie far from the usual one, which rests on the sound waves.", "Wavevectors q are in the reciprocal axes of the conventional cell. After ≡ comes the shortest equivalent one."], "caution": "Some of these results are doubtful; see the notes after them.", "values": {"has_imaginary_modes": false, "highest_frequency_cm-1": 242, "optical_frequencies_at_gamma_cm-1": [55, 101, 101, 109, 156, 184, 191, 216, 242], "frequencies_at_zone_boundary_cm-1": {"q = (1, 0, 0) ≡ (0, 1, 0)": [47, 49, 76, 82, 91, 97, 147, 157, 171, 194, 215, 228], "q = (0, 0, 1/2)": [59, 59, 63, 63, 131, 131, 139, 139, 157, 157, 230, 230], "q = (1, 0, 1/2) ≡ (0, 1, 1/2)": [62, 62, 66, 66, 123, 123, 154, 154, 164, 164, 224, 224], "q = (1/2, 1/2, 0)": [63, 63, 89, 89, 100, 100, 150, 150, 188, 188, 228, 228], "q = (1/2, 1/2, 1/2)": [70, 70, 90, 90, 93, 93, 157, 157, 181, 181, 232, 232]}, "dispersion_cm-1": {"(ζ, 0, 0)": {"ζ = 0": [0, 0, 0, 55, 101, 101, 109, 156, 184, 191, 216, 242], "ζ = 1/4*": [26, 48, 71, 83, 97, 100, 100, 173, 184, 186, 219, 239], "ζ = 1/2*": [60, 72, 82, 92, 97, 104, 135, 164, 187, 188, 222, 233], "ζ = 3/4*": [62, 62, 79, 85, 92, 106, 147, 172, 177, 179, 222, 226], "ζ = 1": [47, 49, 76, 82, 91, 97, 147, 157, 171, 194, 215, 228]}, "(0, ζ, 0)": {"ζ = 0": [0, 0, 0, 55, 101, 101, 109, 156, 184, 191, 216, 242], "ζ = 1/4*": [18, 18, 41, 58, 98, 103, 107, 156, 185, 192, 216, 240], "ζ = 1/2*": [33, 33, 66, 76, 92, 100, 112, 157, 185, 193, 216, 235], "ζ = 3/4*": [43, 45, 73, 85, 93, 94, 131, 157, 179, 194, 215, 230], "ζ = 1": [47, 49, 76, 82, 91, 97, 147, 157, 171, 194, 215, 228]}, "(0, 0, ζ)": {"ζ = 0": [0, 0, 0, 55, 101, 101, 109, 156, 184, 191, 216, 242], "ζ = 1/8*": [17, 21, 36, 58, 91, 111, 113, 154, 180, 189, 218, 241], "ζ = 1/4*": [33, 40, 64, 69, 84, 121, 125, 151, 169, 183, 222, 238], "ζ = 3/8*": [47, 54, 66, 70, 104, 131, 141, 146, 153, 172, 226, 234], "ζ = 1/2": [59, 59, 63, 63, 131, 131, 139, 139, 157, 157, 230, 230]}}, "density_of_states": {"bin_width_cm-1": 20, "percent_of_modes": [0, 2, 7, 16, 13, 11, 5, 8, 12, 8, 1, 15, 0]}, "mean_frequency_cm-1": 132, "debye_temperature_of_the_mean_frequency_K": 254, "widest_gap_cm-1": 21, "branch_groups": [{"branches": 10, "range_cm-1": [0, 194]}, {"branches": 2, "range_cm-1": [215, 242]}], "zero_point_energy_meV_per_atom": 24.6, "vibrational_free_energy_meV_per_atom": {"50 K": 24, "100 K": 18, "200 K": -6, "298 K": -42, "600 K": -196, "1000 K": -459}, "vibrational_entropy_J_per_K_mol_atoms": {"50 K": 5.8, "100 K": 15.7, "200 K": 30.2, "298 K": 39.6, "600 K": 56.7, "1000 K": 69.3}, "isochoric_heat_capacity_J_per_K_mol_atoms": {"50 K": 10.2, "100 K": 18.3, "200 K": 22.9, "298 K": 24.0, "600 K": 24.7, "1000 K": 24.9}, "isochoric_specific_heat_at_298_K_J_per_g_K": 0.344, "mean_on_site_force_constant_N_per_m": {"Ga": 87}, "rms_displacement_along_one_axis_at_298_K_Å": null, "rms_displacement_along_one_axis_at_0_K_Å": {"Ga": 0.049}, "rms_displacement_by_axis_at_298_K_Å": null}, "measured": ["The measured heat capacity is 26.1 J/(K·mol of atoms), at 298.15 K, from a thermochemical table (quoted by the CRC Handbook of Chemistry and Physics, 2000).", "The measured standard entropy is 40.8 J/(K·mol of atoms), at 298.15 K, from a thermochemical table (quoted by the CRC Handbook of Chemistry and Physics, 2000).", "The measured highest Raman-active phonon that isn't an LO mode is 246 cm⁻¹, by Raman scattering (Creighton and Withnall, Chemical Physics Letters, 2000).", "A measured heat capacity is at constant pressure, and so tends to lie above one at constant volume. It also includes any share of the spins and of the conduction electrons.", "A measured entropy includes any share of the spins and of the conduction electrons, and what expansion adds, which a value at a fixed volume leaves out.", "A measured frequency includes anharmonicity, which a harmonic one leaves out, and a mode that the measurement doesn't see can lie higher.", "Measured: Debye temperature 317 K (orthorhombic, approximate).", "Measured: Debye temperature 320 K (orthorhombic).", "Measured: Debye temperature 325 K (orthorhombic).", "Measured: heat capacity 26.3 J/(mol K) (orthorhombic).", "Measured: heat capacity 26 J/(mol K) (298 K).", "Measured: heat capacity 26.3 J/(mol K), or 26.3 J/(K·mol of atoms) (orthorhombic).", "Measured: standard entropy 40.88 J/(mol K), or 40.88 J/(K·mol of atoms) (α, orthorhombic, 298 K).", "Measured: standard entropy 40.88 J/(mol K) (α, orthorhombic, 298 K)."], "structure": {"cell": {"a": 4.463, "b": 7.597, "c": 4.529}, "sites": [["Ga", "8f", 0, 0.1558, 0.0848]], "relaxed_in": "r²SCAN", "starting_structure": "a measured one from the Crystallography Open Database"}, "ground_state": {"method": "r²SCAN", "program": "dft", "energy_above_hull_meV_per_atom": 0, "magnetic_order": "none"}, "notes_on_the_results": {"notes": ["The zone's boundary is listed only where a wave doubles the cell. The softest mode there moves the atoms mostly along a.", "In the interpolation, a few waves near zero frequency give 17% of the atoms' mass-weighted mean square displacement when warm. So the displacements at 298 K are unsettled and may be far off, and those at 0 K and the sums at 50 to 200 K are less sure than the rest.", "The dispersion's lines are in the reciprocal axes of the conventional cell, and run from Γ up to the wave that doubles the primitive cell. A point with * is interpolated, which is least sure for the lowest branches, and can make a real mode imaginary. On a superlattice under 10 Å across, a low mode with * can be off by half or more, as one was in our test of HfVGe. Here the interpolation may well make the lowest modes too soft."]}, "run_times": {"this_property": ["r²SCAN single point (4 atoms, 1,920 k-points): 17 s on 4 vCPUs (AMD EPYC).", "r²SCAN single point, 16 runs: from 15 s (4 atoms, 1,920 k-points) to 34 s (8 atoms, 960 k-points) on 16 vCPUs (AMD EPYC), summing to 7.1 min.", "phonopy, phonon spectrum and thermal properties from given force constants (4 atoms): 3 s on 4 vCPUs (AMD EPYC).", "phonopy, phonon density of states from given force constants (4 atoms): 3 s on 4 vCPUs (AMD EPYC).", "phonopy, phonon dispersion from given force constants (4 atoms): 2 s on 4 vCPUs (AMD EPYC).", "Together these used 1.9 vCPU-hours."]}}